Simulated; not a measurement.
{"material": "amorphous ZnSnO₃", "defect": "interstitial Cu", "method": "These results are calculated by density functional theory, in the hybrid HSE06 unless a key names another functional. The film is modelled by 6 periodic cells, with no surface, which were chosen from 8 for a low energy and a wide gap. First the learned potential PET-MAD-S 1.6 quenched them from the melt at about 60 K/ps, with springs to keep hot anions from pairing. r²SCAN then aged each by keeping whichever of over 100 local disturbances lowered it, and r²SCAN+rVV10 relaxed it to zero stress. Plain r²SCAN then relaxed its atoms once more. Each site is a random hollow of a cell. The film only relaxes about the defect, and isn't melted or annealed with it, so an impurity that was there during growth may be bonded otherwise. The search can move the defect by a bond or more, and to another place at each charge. Our plane-wave PAW DFT code relaxed each charge at fixed volume and spin, first in r²SCAN (500 eV) from distorted starts and from the neighbouring charges' structures, and then in HSE06 (450 eV) from the best of those, at the k-point (¼, ¼, ¼), with Γ too for the band edges. Spin–orbit coupling and zero-point motion are left out. Charged cells have Kumagai and Oba's correction, and vertical levels that of Gake et al., both in our own code, with the film's dielectric constants from perturbation theory in r²SCAN, at Γ in one to three of its cells.", "known_error": "In our tests, mostly on vacancies, H and main-group guests in oxides and nitrides, a site's thermodynamic level in HSE06 moved by 0.05 eV in VASP at the same structures (root mean square), by 0.2 in a cell four times as large, and by 0.2 with 60% more starts, which moved a mean of six sites by 0.1. Most hardly moved, and a few by 1 eV or more. Those starts moved HSE06's vertical levels by 0.4 eV, and formation energies in both HSE06 and r²SCAN by 0.2, apart from two sites in Si₃N₄. Where we compared them, HSE06's gaps of such cells lay from about 1.5 eV under measured ones (SiO₂ and AlN) to about 1 over (Nb₂O₅), so whether a level near an edge is in a real film's gap isn't settled.", "check_against_measurements": "In HSE06, eleven vertical levels in amorphous oxides were 0.9 eV from measured absorption, photoemission and detrapping energies (root mean square), which misses our bar of 0.6, though an absorption also has the attraction that these leave out. The error in a change was 1.2 eV, against 2.1 for predicting none. HSE06's thermodynamic levels in two silicate glasses failed against redox potentials in melts: under 80% of pairs were in order, and changes were worse than predicting none. A melt compensates each charge and these cells don't, and the errors follow the defect's charge, by about 1 eV for each unit.", "definitions": "A level is the Fermi level at which two relaxed charges are equal in energy, whatever barrier lies between them. A vertical level keeps the atoms of its first charge, and has no attraction between electron and hole. Each method's edges are its own highest filled and lowest empty levels of the same cell with nothing added. They can be tail states, and they and the film's own traps can lie on the miscoordinated atoms that a fast quench leaves. U is the level at which a charge gains an electron less that at which it loses one. It is given only at sites where every carrier is on or beside the defect, and the spin on the Cu changes in both steps with no bond between anions made or broken, so its mean needn't be the difference of the mean levels. A carrier counts as spread if under about half of it lies in a sphere of 15 atoms' volume. So small a cell can't hold a shallow, hydrogen-like state. A state with no unpaired electron is spin-restricted. Each method has its own state of each charge, which is the lowest that it found, except that one with a spread carrier has to be 0.7 eV lower to count, and one with a carrier trapped elsewhere 0.5 eV. Charges that weren't tried can be lower, as the film itself can trap further carriers. A bond is any contact within 0.45 Å of the covalent radii's sum that no third atom bridges at over 80°. Formation energies have the Fermi level at the method's own valence edge, and exchange atoms with fcc Cu. They leave out what the glass itself gained, where undoing the defect shows a gain. If the Cu held all the change, its formal valence would be the charge. An atom's spin or share is that in its Voronoi cell.", "charges_tried": ["+3", "+2", "+1", "0", "−1"], "site": "5 of 6", "place_angstrom": [7.6, 8.35, 7.33], "the_host_cells_atoms_by_number_of_bonds_in_r2scan": {"O": {"3": 44, "4": 19}, "Sn": {"5": 6, "6": 15}, "Zn": {"3": 1, "4": 15, "5": 5}}, "structure_before_relaxing_made_from_the_r2scan_host": {"lattice_angstrom": [[10.829, -0.054, -0.116], [-0.051, 10.991, 0.168], [-0.115, 0.17, 10.831]], "positions_angstrom": {"O1": [5.59, 1.34, 6.99], "O2": [10.02, 7.13, 3.83], "O3": [5.53, 1.42, 10.45], "O4": [0.97, 8.15, 5.74], "O5": [3.1, 6.61, 8.19], "O6": [7.96, 2.64, 5.92], "O7": [8.58, 5.85, 9.74], "O8": [3.0, 1.12, 8.79], "O9": [9.78, 3.94, 2.46], "O10": [4.75, 8.95, 3.37], "O11": [2.29, 5.01, 5.63], "O12": [2.45, 0.02, 1.31], "O13": [3.14, 5.42, 10.56], "O14": [0.18, 4.65, 10.52], "O15": [4.3, 9.68, 7.27], "O16": [6.32, 9.38, 0.71], "O17": [3.99, 10.98, 5.03], "O18": [1.65, 11.0, 6.86], "O19": [8.86, 8.48, 10.56], "O20": [10.04, 9.82, 4.89], "O21": [0.06, 1.63, 1.02], "O22": [8.53, 11.06, 10.57], "O23": [6.7, 10.26, 5.08], "O24": [7.37, 0.75, 2.51], "O25": [5.36, 3.75, 1.13], "O26": [0.18, 2.15, 6.53], "O27": [10.34, 6.23, 1.42], "O28": [4.1, 4.98, 3.24], "O29": [10.47, 1.85, 9.08], "O30": [9.43, 8.11, 7.89], "O31": [7.02, 9.9, 8.58], "O32": [8.67, 6.55, 5.96], "O33": [-0.08, 9.27, 1.86], "O34": [9.08, 0.14, 7.23], "O35": [9.76, 4.13, 7.56], "O36": [1.73, 3.93, 8.41], "O37": [1.72, 7.09, 3.13], "O38": [7.68, 6.02, 1.39], "O39": [1.74, 1.89, 4.02], "O40": [0.34, 10.25, 9.75], "O41": [8.08, 3.14, 0.38], "O42": [8.03, 9.15, 2.89], "O43": [6.97, 3.7, 3.3], "O44": [9.81, 1.39, 3.95], "O45": [5.64, 7.29, 9.68], "O46": [4.26, 2.4, 3.42], "O47": [1.15, 7.55, 10.08], "O48": [1.65, 4.16, 2.46], "O49": [5.39, 4.43, 5.74], "O50": [2.81, 2.67, 11.07], "O51": [6.69, 6.54, 3.9], "O52": [7.55, 2.42, 8.59], "O53": [7.12, 5.17, 7.52], "O54": [5.1, 3.88, 8.73], "O55": [4.78, 6.73, 1.62], "O56": [3.26, 2.58, 6.41], "O57": [4.83, 0.5, 1.97], "O58": [1.57, 10.34, 3.98], "O59": [0.53, 6.11, 7.54], "O60": [10.59, 4.4, 4.78], "O61": [3.67, 9.74, 10.33], "O62": [3.77, 7.46, 5.21], "O63": [6.07, 7.85, 6.53], "Sn64": [9.12, 9.78, 8.98], "Sn65": [6.37, 3.23, 7.13], "Sn66": [3.69, 0.75, 10.75], "Sn67": [3.3, 4.15, 1.37], "Sn68": [0.3, 5.53, 3.24], "Sn69": [3.69, 3.75, 4.83], "Sn70": [9.11, 6.01, 7.84], "Sn71": [0.68, 4.13, 6.64], "Sn72": [3.1, 0.59, 3.19], "Sn73": [9.31, 4.73, 0.6], "Sn74": [6.05, 5.35, 2.4], "Sn75": [2.3, 6.93, 6.41], "Sn76": [0.51, 0.6, 5.14], "Sn77": [6.04, 2.21, 2.37], "Sn78": [6.69, 6.14, 5.83], "Sn79": [0.55, 8.67, 3.74], "Sn80": [3.68, 0.59, 6.79], "Sn81": [4.95, 9.14, 5.39], "Sn82": [1.51, 5.75, 9.39], "Sn83": [6.21, 10.0, 2.59], "Sn84": [9.23, 2.17, 7.5], "Zn85": [6.58, 10.94, 10.15], "Zn86": [8.8, 9.61, 1.2], "Zn87": [7.02, 11.01, 6.89], "Zn88": [3.4, 3.05, 8.45], "Zn89": [4.63, 5.74, 9.18], "Zn90": [8.48, 10.83, 4.2], "Zn91": [3.67, 7.14, 3.21], "Zn92": [6.38, 3.17, 10.1], "Zn93": [0.3, 2.49, 2.72], "Zn94": [9.81, 8.19, 5.99], "Zn95": [5.59, 8.6, 8.3], "Zn96": [10.76, 7.73, 0.39], "Zn97": [8.34, 7.21, 2.96], "Zn98": [9.13, 1.87, 10.69], "Zn99": [0.98, 0.76, 8.34], "Zn100": [8.88, 3.23, 4.21], "Zn101": [0.57, 10.82, 0.89], "Zn102": [7.39, 7.23, 10.49], "Zn103": [1.99, 9.17, 9.72], "Zn104": [4.83, 8.13, 0.33], "Zn105": [0.9, 2.86, 10.41], "Cu106": [7.6, 8.35, 7.33]}}, "gap_in_hse06_ev": 2.44, "gap_in_r2scan_ev": 1.25, "levels": [{"charges": "+3/+2", "above_valence_edge_in_hse06_ev": 0.27, "below_conduction_edge_in_hse06_ev": 2.17, "above_valence_edge_in_r2scan_ev": -0.06}, {"charges": "+2/+1", "above_valence_edge_in_hse06_ev": 2.21, "below_conduction_edge_in_hse06_ev": 0.23, "above_valence_edge_in_r2scan_ev": 1.29}, {"charges": "+1/0", "above_valence_edge_in_hse06_ev": 3.13, "below_conduction_edge_in_hse06_ev": -0.69, "above_valence_edge_in_r2scan_ev": 2.07, "notes_on_hse06": ["Here it lies above the conduction edge, so charge 0 is at best metastable."]}, {"charges": "0/−1", "above_valence_edge_in_hse06_ev": 2.72, "below_conduction_edge_in_hse06_ev": -0.28, "above_valence_edge_in_r2scan_ev": 1.81, "notes_on_hse06": ["Here it lies above the conduction edge, so charge −1 is at best metastable."]}, {"charges": "+1/−1", "above_valence_edge_in_hse06_ev": 2.93, "below_conduction_edge_in_hse06_ev": -0.49, "above_valence_edge_in_r2scan_ev": 1.94, "notes_on_hse06": ["Here it lies above the conduction edge, so charge −1 is at best metastable."]}], "vertical_levels": [{"from_charge": "+3", "to_charge": "+2", "above_valence_edge_in_hse06_ev": 1.37, "below_conduction_edge_in_hse06_ev": 1.06}, {"from_charge": "+1", "to_charge": "+2", "above_valence_edge_in_hse06_ev": 0.68, "below_conduction_edge_in_hse06_ev": 1.76}, {"from_charge": "0", "to_charge": "+1", "above_valence_edge_in_hse06_ev": 1.41, "below_conduction_edge_in_hse06_ev": 1.03}, {"from_charge": "−1", "to_charge": "0", "above_valence_edge_in_hse06_ev": 1.69, "below_conduction_edge_in_hse06_ev": 0.75}], "u_by_charge_in_hse06_ev": {"+2": 1.94, "+1": 0.92, "0": -0.41}, "states_in_hse06": [{"charge": "+3", "unpaired_electrons": 0, "carriers": "on or beside the defect", "lowest_of_the_charges_tried_at_fermi_levels": "below 0.27 eV", "formation_energy_in_r2scan_ev": -1.73, "correction_included_in_hse06_ev": 1.68, "bonds_of_the_added_Cu": "O at 1.80, O at 1.81, O at 1.81, O at 1.89 Å", "other_minima": [{"uncorrected_energy_over_this_in_hse06_ev": -0.09, "unpaired_electrons": 2, "carriers": "some trapped elsewhere in the film"}], "unpaired_electrons_tried_in_either_method": [0, 2], "starts": {"HSE06": 2, "r²SCAN": 30}, "largest_force_ev_per_angstrom": 0.013, "relaxed_positions_of_atoms_that_moved_over_0.15_angstrom": {"O2": [10.16, 7.11, 4.01], "O4": [1.35, 8.3, 5.76], "O6": [7.88, 2.48, 5.9], "O7": [8.59, 5.93, 9.55], "O10": [4.83, 8.9, 3.5], "O12": [2.56, -0.07, 1.24], "O15": [4.13, 9.68, 7.21], "O22": [8.48, 11.08, 10.75], "O23": [6.81, 10.19, 5.33], "O30": [9.38, 8.5, 7.96], "O31": [6.97, 9.68, 8.48], "O32": [8.52, 7.24, 6.19], "O34": [8.99, 0.18, 7.42], "O38": [7.63, 5.92, 1.18], "O40": [0.45, 10.36, 9.83], "O42": [7.99, 9.16, 3.08], "O48": [1.74, 4.17, 2.6], "O49": [5.08, 4.27, 5.73], "O51": [6.71, 6.41, 4.02], "O53": [7.12, 5.17, 7.06], "O56": [3.09, 2.57, 6.35], "O59": [0.37, 6.18, 7.47], "O61": [3.8, 9.71, 10.19], "O62": [4.11, 7.14, 5.35], "O63": [6.08, 7.9, 6.68], "Sn64": [9.31, 10.04, 9.24], "Sn69": [3.4, 3.6, 4.65], "Sn70": [9.01, 5.88, 7.66], "Sn78": [5.9, 6.09, 5.77], "Zn86": [8.79, 9.39, 1.35], "Zn87": [6.99, 11.2, 6.99], "Zn88": [3.39, 3.13, 8.32], "Zn94": [10.4, 8.44, 6.35], "Zn95": [5.09, 8.84, 8.61], "Zn97": [8.32, 7.47, 3.98], "Zn101": [0.62, 10.81, 1.04]}}, {"charge": "+2", "unpaired_electrons": 1, "carriers": "on or beside the defect", "lowest_of_the_charges_tried_at_fermi_levels": "above 0.27 eV and below 2.21 eV", "formation_energy_in_r2scan_ev": -1.8, "correction_included_in_hse06_ev": 0.88, "bonds_of_the_added_Cu": "O at 1.89, O at 1.91, O at 1.93, O at 2.03 Å", "atoms_with_most_spin": [{"atom": "Cu106", "spin": 0.68}, {"atom": "O32", "spin": 0.11, "from_the_added_atom_angstrom": 1.9, "bonds": "Cu at 1.93, Sn at 2.00, Zn at 2.08, Zn at 2.17 Å"}], "other_minima": [{"uncorrected_energy_over_this_in_hse06_ev": 0.13, "unpaired_electrons": 1}], "unpaired_electrons_tried_in_either_method": [1], "starts": {"HSE06": 3, "r²SCAN": 19}, "largest_force_ev_per_angstrom": 0.009, "relaxed_positions_of_atoms_that_moved_over_0.15_angstrom": {"O2": [10.16, 7.11, 3.91], "O4": [1.32, 8.28, 5.74], "O7": [8.58, 5.91, 9.53], "O10": [4.84, 8.89, 3.53], "O15": [4.12, 9.68, 7.23], "O16": [6.41, 9.29, 0.8], "O22": [8.52, 11.06, 10.78], "O23": [6.81, 10.19, 5.38], "O24": [7.31, 0.71, 2.67], "O30": [9.48, 8.45, 8.01], "O32": [8.62, 7.19, 6.12], "O34": [9.01, 0.18, 7.42], "O38": [7.63, 5.89, 1.17], "O40": [0.45, 10.36, 9.84], "O42": [8.0, 9.14, 3.12], "O46": [4.23, 2.34, 3.28], "O49": [5.08, 4.26, 5.72], "O51": [6.7, 6.39, 4.03], "O53": [7.09, 5.19, 7.06], "O56": [3.1, 2.55, 6.35], "O61": [3.8, 9.73, 10.22], "O62": [4.05, 7.11, 5.32], "O63": [6.02, 7.89, 6.68], "Sn64": [9.29, 9.99, 9.24], "Sn69": [3.4, 3.58, 4.64], "Sn70": [8.99, 5.93, 7.63], "Sn78": [5.86, 6.1, 5.78], "Sn81": [5.01, 9.25, 5.48], "Zn85": [6.62, 10.86, 10.26], "Zn86": [8.79, 9.37, 1.39], "Zn87": [6.97, 11.18, 7.07], "Zn88": [3.4, 3.13, 8.32], "Zn94": [10.38, 8.45, 6.35], "Zn95": [5.15, 8.84, 8.6], "Zn97": [8.32, 7.44, 4.08], "Cu106": [7.72, 8.47, 7.26]}}, {"charge": "+1", "unpaired_electrons": 0, "carriers": "on or beside the defect", "lowest_of_the_charges_tried_at_fermi_levels": "above 2.21 eV", "formation_energy_in_r2scan_ev": -0.51, "correction_included_in_hse06_ev": 0.33, "bonds_of_the_added_Cu": "O at 1.91, O at 1.92, O at 2.34, Zn at 2.54 Å", "other_minima": [{"uncorrected_energy_over_this_in_hse06_ev": 0.44, "unpaired_electrons": 2, "carriers": "some away from the defect"}], "unpaired_electrons_tried_in_either_method": [0, 2], "starts": {"HSE06": 3, "r²SCAN": 23}, "largest_force_ev_per_angstrom": 0.028, "relaxed_positions_of_atoms_that_moved_over_0.15_angstrom": {"O4": [1.17, 8.22, 5.74], "O23": [6.81, 10.06, 5.32], "O24": [7.31, 0.69, 2.67], "O30": [9.52, 8.16, 8.01], "O32": [8.49, 6.74, 6.02], "O46": [4.34, 2.29, 3.52], "O63": [5.89, 7.7, 6.61], "Sn78": [6.55, 6.02, 5.84], "Zn87": [7.02, 11.03, 7.04], "Zn94": [10.34, 8.59, 6.41], "Cu106": [7.9, 8.53, 5.73]}}, {"charge": "0", "unpaired_electrons": 1, "carriers": "on or beside the defect", "formation_energy_in_r2scan_ev": 1.56, "bonds_of_the_added_Cu": "O at 1.85, O at 1.90, Sn at 2.54 Å", "atoms_with_most_spin": [{"atom": "Cu106", "spin": 0.32}, {"atom": "Sn70", "spin": 0.26, "from_the_added_atom_angstrom": 2.5, "bonds": "O at 1.98, O at 2.03, O at 2.07, O at 2.32, Cu at 2.54 Å"}], "other_minima": [{"uncorrected_energy_over_this_in_hse06_ev": -0.22, "unpaired_electrons": 1, "carriers": "some spread over the cell"}, {"uncorrected_energy_over_this_in_hse06_ev": 0.14, "unpaired_electrons": 1}], "unpaired_electrons_tried_in_either_method": [1], "starts": {"HSE06": 3, "r²SCAN": 27}, "largest_force_ev_per_angstrom": 0.011, "relaxed_positions_of_atoms_that_moved_over_0.15_angstrom": {"O2": [10.18, 7.14, 3.97], "O4": [1.63, 8.33, 5.65], "O5": [3.24, 6.54, 8.15], "O7": [8.46, 5.72, 9.61], "O9": [9.68, 4.11, 2.45], "O11": [2.34, 4.89, 5.55], "O16": [6.44, 9.26, 0.86], "O17": [3.91, 10.85, 5.12], "O20": [10.27, 9.89, 5.01], "O22": [8.52, 11.03, 10.74], "O28": [4.03, 4.77, 3.16], "O30": [9.77, 8.66, 7.76], "O32": [8.13, 5.73, 5.33], "O34": [9.0, 0.29, 7.31], "O35": [9.72, 4.23, 7.44], "O38": [7.6, 5.96, 1.23], "O39": [2.02, 2.01, 4.04], "O40": [0.41, 10.39, 9.85], "O42": [8.09, 9.12, 3.08], "O44": [9.97, 1.38, 3.87], "O46": [4.53, 2.16, 3.59], "O48": [1.55, 4.18, 2.33], "O49": [5.18, 4.21, 5.66], "O51": [6.36, 6.68, 3.73], "O52": [7.53, 2.59, 8.56], "O53": [6.67, 5.25, 7.45], "O55": [4.63, 6.61, 1.54], "O56": [3.21, 2.43, 6.45], "O58": [1.57, 10.48, 3.88], "O59": [0.75, 6.17, 7.34], "O62": [4.21, 7.1, 5.31], "O63": [6.37, 7.89, 6.44], "Sn64": [9.21, 10.0, 9.12], "Sn69": [3.52, 3.46, 4.72], "Sn70": [8.64, 5.88, 7.6], "Sn72": [3.26, 0.52, 3.18], "Sn75": [2.5, 6.74, 6.36], "Sn76": [0.64, 0.77, 5.06], "Sn78": [6.13, 6.01, 5.62], "Zn85": [6.58, 10.8, 10.27], "Zn86": [8.78, 9.32, 1.28], "Zn90": [8.67, 10.84, 4.17], "Zn93": [0.09, 2.63, 2.72], "Zn94": [11.18, 9.13, 6.65], "Zn97": [8.29, 7.22, 3.83], "Zn99": [0.96, 0.91, 8.38], "Zn100": [8.66, 3.92, 4.43], "Zn101": [0.59, 10.88, 1.07], "Cu106": [8.17, 8.28, 6.91]}}, {"charge": "−1", "unpaired_electrons": 0, "carriers": "on or beside the defect", "formation_energy_in_r2scan_ev": 3.37, "correction_included_in_hse06_ev": -0.17, "bonds_of_the_added_Cu": "O at 1.91, O at 1.91, Sn at 2.70 Å", "unpaired_electrons_tried_in_either_method": [0], "starts": {"HSE06": 2, "r²SCAN": 23}, "largest_force_ev_per_angstrom": 0.011, "relaxed_positions_of_atoms_that_moved_over_0.15_angstrom": {"O2": [10.17, 7.13, 3.97], "O3": [5.6, 1.47, 10.68], "O4": [1.64, 8.31, 5.68], "O7": [7.95, 5.3, 9.88], "O9": [9.64, 4.05, 2.52], "O13": [2.96, 5.32, 10.62], "O14": [-0.06, 4.75, 10.4], "O16": [6.42, 9.34, 0.89], "O20": [10.26, 9.87, 5.02], "O22": [8.55, 10.98, 10.72], "O24": [7.56, 0.62, 2.41], "O25": [5.35, 3.84, 0.93], "O29": [10.32, 1.92, 9.12], "O30": [9.79, 8.66, 7.74], "O32": [8.06, 5.65, 5.05], "O34": [8.98, 0.28, 7.31], "O35": [9.64, 4.2, 7.46], "O39": [1.89, 2.0, 4.17], "O40": [0.4, 10.39, 9.86], "O41": [7.96, 2.91, 0.59], "O42": [8.07, 9.03, 3.08], "O43": [6.78, 3.62, 3.14], "O46": [3.96, 2.52, 2.94], "O49": [5.18, 4.17, 5.55], "O51": [6.16, 6.73, 3.72], "O52": [7.47, 2.58, 8.56], "O53": [6.72, 5.18, 7.35], "O55": [4.7, 6.7, 1.44], "O57": [5.01, 0.48, 2.17], "O58": [1.55, 10.49, 3.87], "O59": [0.74, 6.16, 7.38], "O62": [4.19, 7.1, 5.43], "O63": [6.39, 7.91, 6.4], "Sn64": [9.14, 9.93, 9.09], "Sn65": [6.19, 3.17, 7.06], "Sn67": [3.28, 3.99, 1.42], "Sn69": [3.46, 3.52, 4.64], "Sn70": [8.61, 5.89, 7.9], "Sn73": [9.19, 4.75, 0.71], "Sn75": [2.5, 6.73, 6.43], "Sn76": [0.59, 0.75, 5.12], "Sn77": [6.39, 2.15, 1.83], "Sn78": [6.16, 6.01, 5.59], "Sn83": [6.28, 9.98, 2.8], "Zn85": [6.58, 10.9, 10.31], "Zn86": [8.7, 9.32, 1.27], "Zn89": [4.54, 5.7, 9.39], "Zn90": [8.7, 10.8, 4.06], "Zn92": [6.59, 3.64, 9.96], "Zn93": [0.14, 2.6, 2.8], "Zn94": [11.2, 9.12, 6.67], "Zn97": [8.25, 7.07, 3.62], "Zn99": [0.93, 0.91, 8.4], "Zn100": [8.53, 3.83, 4.37], "Zn101": [0.61, 10.87, 1.06], "Zn103": [2.03, 9.25, 9.85], "Zn105": [0.79, 2.99, 10.42], "Cu106": [8.24, 8.28, 6.71]}}]}